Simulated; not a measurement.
{"formula": "LiCaGe", "space_group": "Pnma", "property": "Bader charges", "method": {"name": "r²SCAN, with Bader's analysis of the density", "program": "our DFT code", "known_error": "In our tests on over 100 crystals, our DFT code's and VASP's mean charges of an element differed by 0.01 e in the median, and by about 0.3 e at most, in perchlorates, where our DFT code's match a calculation with all the electrons."}, "notes": ["A Bader charge is not an oxidation state: in a salt it's usually smaller, and in an alloy it also counts how the atoms share the space.", "Our own script averages the atoms' charges, and gives any maximum of the density on a bond between two like atoms of a non-metal or metalloid to those atoms.", "Electrons between the atoms, as in an electride, count as an atom's unless the density has a maximum there."], "caution": "The crystal's structure or ground state is in some doubt; see the notes after the results.", "structure": {"cell": {"a": 7.227, "b": 4.497, "c": 7.936}, "sites": [["Li", "4c", 0.1722, 0.25, 0.0775], ["Ca", "4c", 0.0041, 0.25, 0.7056], ["Ge", "4c", 0.2914, 0.25, 0.4081]], "relaxed_in": "r²SCAN", "starting_structure": "a calculated one from the Materials Cloud three-dimensional crystals database, as copied in the data set Massive Atomic Diversity"}, "values": {"mean_charges_e": {"Li": 0.84, "Ca": 1.35, "Ge": -2.19}, "mean_basin_volumes_Å3": {"Li": 3.7, "Ca": 15.4, "Ge": 45.3}}, "ground_state": {"method": "r²SCAN", "program": "our DFT code", "energy_above_hull_meV_per_atom": 70, "magnetic_order": "none"}, "notes_on_the_results": {"notes": ["The remaining notes are on the crystal's structure and ground state.", "Another structure of this formula, one built by analogy with a form of LiCaSn, in space group P-6m2, lies 41 meV per atom below the crystal."]}, "run_times": {"this_property": ["Our DFT code, r²SCAN single point with Bader charges (12 atoms, 360 k-points): 10 s on 16 vCPUs (AMD EPYC)."]}}